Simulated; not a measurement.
{"formula": "MnPt2Cu", "space_group": "I4/mmm", "property": "electric field gradients and quadrupole couplings", "method": {"name": "r²SCAN", "program": "dft", "known_error": "These runs use the DFT code's usual PAW data, as the ground state did."}, "notes": ["The gradients are for atoms at rest. Vzz is the tensor's principal value of largest size. A coupling is the size of eQVzz/h, for the isotope's tabulated quadrupole moment Q (Stone, IAEA, INDC(NDS)-0833, 2021).", "Spin–orbit coupling is left out, which can move the gradients at and beside Pt. In our tests it moved some heavy elements' by next to nothing, and Bi's in Bi₂Se₃ by over half.", "We haven't compared a gradient at Pt with measurement, so the known error doesn't cover it.", "The gradients are those of the magnetic state, whose order, uneven filling of the orbitals or slight distortion can give a site a gradient or an asymmetry that the structure's symmetry forbids. Where it makes a site's atoms differ, the largest is given. An NQR line leaves out the hyperfine field of that order, which would split it.", "The remaining notes are on the crystal's structure and ground state.", "A non-collinear magnetic order, of which none was calculated, may be lower.", "r²SCAN can give a metal moments that are too large, or that the real one lacks, and can choose the wrong order."], "caution": "Some of these results are doubtful; see the notes after them.", "structure": {"cell": {"a": 3.929, "c": 7.295}, "sites": [["Mn", "2a", 0, 0, 0], ["Pt", "4d", 0, 0.5, 0.25], ["Cu", "2b", 0, 0, 0.5]], "relaxed_in": "r²SCAN", "starting_structure": "a calculated one from the Alexandria database"}, "values": {"sites": {"Mn": {"Vzz_1e21_V_per_m2": -1.89, "asymmetry": 0.06, "isotope": "55Mn", "quadrupole_coupling_size_MHz": 15.1, "highest_NQR_line_MHz": 4.53}, "Pt": {"Vzz_1e21_V_per_m2": 12.1, "asymmetry": 0.09, "Vzz_axis": "along c"}, "Cu": {"Vzz_1e21_V_per_m2": -2.03, "asymmetry": 0.05, "isotope": "63Cu", "quadrupole_coupling_size_MHz": 10.8, "highest_NQR_line_MHz": 5.41}}}, "ground_state": {"method": "r²SCAN", "program": "dft", "energy_above_hull_meV_per_atom": 0, "magnetic_order": "antiferromagnetic"}, "notes_on_the_results": {"notes": ["By Löwdin's projections in the DFT code, Pt's d orbitals hold 9.13 electrons, and dxy + dx²−y² − (dxz + dyz)/2 − dz² is −0.10, with z along the axis of Vzz. These counts move charge from anions to cations, so they compare only between sites with like neighbours, and to about 0.03 electron. A positive imbalance makes Vzz more positive, but uneven p orbitals, which aren't counted, often outweigh it.", "The gradient at Pt is what is left of large parts that cancel.", "At Mn and Cu, a coarser mesh of k-points may change the gradient by up to a quarter, or by 0.04 × 10²¹ V/m² where it is small."]}, "run_times": {"this_property": ["r²SCAN single point with electric field gradients (8 atoms, 3,840 k-points, spin-polarised): 3.3 min on 16 vCPUs (Intel Xeon).", "r²SCAN single point with electric field gradients on a coarser k-mesh as a check (8 atoms, 1,728 k-points, spin-polarised): 2.2 min on 16 vCPUs (Intel Xeon).", "r²SCAN single point (8 atoms, 800 k-points, spin-polarised): 31 s on 16 vCPUs (AMD EPYC).", "Together these used 97 vCPU-minutes."]}}